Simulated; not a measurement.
{"formula": "KNiAsO4·H2O", "space_group": "Pmn2_1", "property": "magnetic ground state among collinear orders", "method": {"name": "r²SCAN+U (U = 2.4 eV on Ni)", "program": "dft", "known_error": "On oxides and halides with a U in our tests, it told rightly whether a magnet has a net moment or is an antiferromagnet in 158 of 184, missed measured ordered moments by 0.3 μB on average, and gave an order to 10 of 11 that really have none. Its competing phases and elements may have used any of our builds. Put on one zero, their energies agreed within 0.13 meV per atom in nine of ten, but about one magnetic run in fifty ended in another state."}, "notes": ["The moments are spins alone, and a site's is that within a sphere whose radius is about 0.4 of its atom's shortest bond.", "A label such as O2 counts that element's sites, in the structure's order.", "In our tests on oxides of divalent Mn or Ni, the gap in r²SCAN with a U was mostly too narrow, by up to 1.8 eV."], "caution": "Some of these results are doubtful; see the notes after them.", "structure": {"cell": {"a": 5.641, "b": 8.417, "c": 4.838}, "sites": [["K", "2a", 0, 0.0471, 0], ["Ni", "2a", 0, 0.4864, 0.1337], ["H", "4b", 0.1381, 0.3103, 0.5373], ["As", "2a", 0, 0.7126, 0.5623], ["O", "2a", 0, 0.2956, 0.4178], ["O", "2a", 0, 0.6882, 0.9071], ["O", "2a", 0, 0.9068, 0.4947], ["O", "4b", 0.2344, 0.6171, 0.4061]], "relaxed_in": "r²SCAN+U (U = 2.4 eV on Ni)", "starting_structure": "a calculated one from the Open Quantum Materials Database"}, "values": {"magnetic_order": "antiferromagnetic", "kind_of_order_is_decided_in_this_method": true, "net_moment_μB_per_formula_unit": 0.0, "site_moments_μB": {"Ni": [1.71, -1.71], "O2": [0.03, -0.03]}, "list_of_orders": [{"order": "the ground state's order (spins opposed in all of the Ni–Ni pairs at 3.72 Å, none at 4.84 Å and none at 8.42 Å)", "energy_meV_per_magnetic_atom": -6.1}, {"order": "spins opposed in all of the Ni–Ni pairs at 3.72 Å, none at 4.84 Å and all at 8.42 Å", "energy_meV_per_magnetic_atom": -6.1}, {"order": "spins opposed in half of the Ni–Ni pairs at 3.72 Å, all at 4.84 Å and none at 8.42 Å", "energy_meV_per_magnetic_atom": -5.0}, {"order": "spins opposed in half of the Ni–Ni pairs at 3.72 Å, all at 4.84 Å and all at 8.42 Å", "energy_meV_per_magnetic_atom": -5.0}, {"order": "parallel spins", "energy_meV_per_magnetic_atom": 0}]}, "ground_state": {"method": "r²SCAN+U", "program": "dft", "energy_above_hull_meV_per_atom": 3}, "notes_on_the_results": {"notes": ["By their coarse meshes of k-points, the list's energies can be several meV off.", "Spins are opposed in all of the Ni–Ni pairs at 3.72 Å and in none at 4.84 Å. The spins form alternating (100) layers, 2.8 Å apart.", "This is the lowest state found from 11 collinear starts. The list's distances and energies, per Ni, are from rougher runs with fewer k-points, on the structure relaxed from parallel spins. With the full k-points, and relaxed only where that promised a gain, this state lies 6.1 meV per Ni below parallel spins. Relaxing this order promised next to no gain, so its structure is the one to which the parallel start relaxed. The list leaves out further states, from −5.0 up."]}}